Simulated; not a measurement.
{"formula": "K4ZrO4", "space_group": "P-1", "property": "electric field gradients and quadrupole couplings", "method": {"name": "r²SCAN", "program": "dft", "known_error": "In our tests on 74 crystals, 83 quadrupole couplings of various elements lay typically 10% from the measured ones, and within 25% four times in five, though small ones can be far off."}, "notes": ["The gradients are for atoms at rest. Vzz is the tensor's principal value of largest size. A coupling is the size of eQVzz/h, for the isotope's tabulated quadrupole moment Q (Stone, IAEA, INDC(NDS)-0833, 2021). A site's number counts its element's sites in the structure's order.", "The remaining notes are on the crystal's structure and ground state.", "The gap in r²SCAN is typically 20 to 30% too narrow, by our tests."], "caution": "Some of these results are doubtful; see the notes after them.", "values": {"sites": {"K1": {"Vzz_1e21_V_per_m2": 3.81, "asymmetry": 0.6, "Vzz_axis": "at 76° to its shortest bond (to O)", "isotope": "39K", "quadrupole_coupling_size_MHz": 5.55, "highest_NQR_line_MHz": 2.94}, "K2": {"Vzz_1e21_V_per_m2": -2.66, "asymmetry": 0.56, "Vzz_axis": "at 35° to its shortest bond (to O)", "isotope": "39K", "quadrupole_coupling_size_MHz": 3.88, "highest_NQR_line_MHz": 2.04}, "K3": {"Vzz_1e21_V_per_m2": -2.12, "asymmetry": 0.57, "Vzz_axis": "towards a neighbouring O", "isotope": "39K", "quadrupole_coupling_size_MHz": 3.1, "highest_NQR_line_MHz": 1.63}, "K4": {"Vzz_1e21_V_per_m2": 2.78, "asymmetry": 0.25, "Vzz_axis": "at 77° to its shortest bond (to O)", "isotope": "39K", "quadrupole_coupling_size_MHz": 4.06, "highest_NQR_line_MHz": 2.05}, "Zr": {"Vzz_1e21_V_per_m2": -4.73, "asymmetry": 0.52, "isotope": "91Zr", "quadrupole_coupling_size_MHz": 20.1, "highest_NQR_line_MHz": 5.76}, "O1": {"Vzz_1e21_V_per_m2": -1.29, "asymmetry": 0.84, "isotope": "17O", "quadrupole_coupling_size_MHz": 0.799, "highest_NQR_line_MHz": 0.217}, "O2": {"Vzz_1e21_V_per_m2": -2.36, "asymmetry": 0.34, "isotope": "17O", "quadrupole_coupling_size_MHz": 1.46, "highest_NQR_line_MHz": 0.429}, "O3": {"Vzz_1e21_V_per_m2": -1.9, "asymmetry": 0.15, "isotope": "17O", "quadrupole_coupling_size_MHz": 1.18, "highest_NQR_line_MHz": 0.352}, "O4": {"Vzz_1e21_V_per_m2": -1.58, "asymmetry": 0.42, "isotope": "17O", "quadrupole_coupling_size_MHz": 0.975, "highest_NQR_line_MHz": 0.283}}}, "structure": {"cell": {"a": 6.554, "b": 6.543, "c": 9.803, "alpha": 71.9, "beta": 80.4, "gamma": 67.22}, "sites": [["K", "2i", 0.2264, 0.457, 0.1124], ["K", "2i", 0.2387, 0.2593, 0.5214], ["K", "2i", 0.2678, 0.9036, 0.3268], ["K", "2i", 0.2715, 0.0151, 0.9406], ["Zr", "2i", 0.2794, 0.655, 0.7442], ["O", "2i", 0.0354, 0.7929, 0.8741], ["O", "2i", 0.1479, 0.6548, 0.5774], ["O", "2i", 0.4598, 0.3434, 0.8573], ["O", "2i", 0.4672, 0.8458, 0.694]], "relaxed_in": "r²SCAN", "starting_structure": "a calculated one from the Materials Project"}, "ground_state": {"method": "r²SCAN", "program": "dft", "energy_above_hull_meV_per_atom": 0, "magnetic_order": "none"}, "notes_on_the_results": {"notes": ["Where the asymmetry is near 1, Vzz's sign and axis say little."]}, "run_times": {"this_property": ["r²SCAN single point with electric field gradients (18 atoms, 120 k-points): 13 s on 16 vCPUs (AMD EPYC)."]}}